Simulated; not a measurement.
{"material": "amorphous SrO on 4H-SiC", "family": "amorphous insulators on GaN and silicon carbide", "design": {"channel": "4H-SiC", "host": "Sr", "guest": null, "share": 0.1, "nitrogen": 0}, "what": "one periodic stack of amorphous SrO and 4H-SiC(0001), with two interfaces", "formula": "Sr47C120H24O59Si120", "method": "Quenched from the melt with the learned potential PET-MAD, and partly relaxed in r²SCAN with the channel's inner planes held. The barriers use this stack's line-up, HSE06 edges for the channel, and dielectric-dependent PBE0 edges for the vibrating glass. The channel is two mirrored halves, whose backs are capped with hydrogen and face each other across a gap.", "check_against_measurements": {"summary": "Barriers for holes were compared with 18 photoemission values from three groups, mostly of simple oxides on GaN. A change of insulator within one group's values was 0.63 eV off, against 1.03 eV for predicting no change, but among the metal oxides alone it was hardly better than predicting no change. Barriers for electrons failed the same check (1.6 eV off, no better than no change), and oxynitrides, the interface's own dipole and the other properties are unchecked.", "properties": {"barrier for holes": {"bar": "missed, with an error in a change of 0.63 eV, where 0.5 was allowed and predicting no change gives 1.03", "least_change_taken_as_resolved": "0.65 eV"}}, "failed": {"barrier for electrons": "an error in a change of 1.63 eV, against a bar of 0.50 and 1.60 for predicting no change"}}, "caveats": ["The hybrid's gaps of these glasses can miss those of real films by about 2 eV either way. Silica's is 9.9 eV against a measured 8.9 (Afanas'ev and Stesmans, 2000), and MgO's barriers on GaN are 2.3 eV for holes and 0.1 for electrons, against a measured 1.2 and 2.8 (Supardan and colleagues, 2019)."], "caution": "Some of these results are doubtful; see the notes after them.", "quench_ps": 13.8, "barriers_ev": {"electrons": -1.44, "holes": 2.428}, "r2scan_gap_at_one_k_point_ev": 1.002, "largest_force_left_ev_angstrom": 0.08, "structure_from_learned_potential": {"lattice_angstrom": [[9.228, 5.328, 0.0], [-9.228, 5.328, 0.0], [0.0, 0.0, 51.716]], "sites_fractional": [["Si", 0.9972, 0.4997, 0.5306], ["Si", 0.1706, 0.8408, 0.5311], ["Si", 0.0035, 0.0048, 0.5195], ["Si", 0.1672, 0.3365, 0.5294], ["Si", 0.3296, 0.6669, 0.5317], ["Si", 0.334, 0.1698, 0.5308], ["Si", 0.5038, 0.5059, 0.5316], ["Si", 0.6741, 0.8352, 0.5317], ["Si", 0.5033, 0.9993, 0.532], ["Si", 0.6649, 0.3331, 0.5312], ["Si", 0.8381, 0.6721, 0.5307], ["Si", 0.838, 0.1702, 0.5308], ["C", 0.1653, 0.6701, 0.5185], ["C", 0.338, 0.0039, 0.5186], ["C", 0.1708, 0.1716, 0.5164], ["C", 0.3353, 0.5032, 0.5184], ["C", 0.5031, 0.8329, 0.5193], ["C", 0.4998, 0.3362, 0.5185], ["C", 0.6707, 0.6698, 0.5182], ["C", 0.8345, 0.0029, 0.5171], ["C", 0.6688, 0.1669, 0.5187], ["C", 0.832, 0.502, 0.5183], ["C", 0.0035, 0.8365, 0.5169], ["C", 0.0006, 0.3352, 0.5174], ["Si", 0.1668, 0.6674, 0.4819], ["Si", 0.3351, 0.0007, 0.4819], ["Si", 0.1688, 0.1687, 0.48], ["Si", 0.334, 0.5014, 0.4818], ["Si", 0.5001, 0.8327, 0.4823], ["Si", 0.5003, 0.334, 0.4819], ["Si", 0.6665, 0.6664, 0.4818], ["Si", 0.8317, 0.0003, 0.4803], ["Si", 0.6668, 0.1669, 0.482], ["Si", 0.8324, 0.4999, 0.4818], ["Si", 0.0005, 0.8322, 0.4802], ["Si", 0.9997, 0.3342, 0.4813], ["C", 0.1667, 0.5, 0.4691], ["C", 0.3333, 0.8333, 0.4691], ["C", 0.1667, 1.0, 0.4691], ["C", 0.3333, 0.3333, 0.4691], ["C", 0.5, 0.6667, 0.4691], ["C", 0.5, 0.1667, 0.4691], ["C", 0.6667, 0.5, 0.4691], ["C", 0.8333, 0.8333, 0.4691], ["C", 0.6667, 1.0, 0.4691], ["C", 0.8333, 0.3333, 0.4691], ["C", 0.0, 0.6667, 0.4691], ["C", 0.0, 0.1667, 0.4691], ["Si", 0.1667, 0.5, 0.4325], ["Si", 0.3333, 0.8333, 0.4325], ["Si", 0.1667, 1.0, 0.4325], ["Si", 0.3333, 0.3333, 0.4325], ["Si", 0.5, 0.6667, 0.4325], ["Si", 0.5, 0.1667, 0.4325], ["Si", 0.6667, 0.5, 0.4325], ["Si", 0.8333, 0.8333, 0.4325], ["Si", 0.6667, 1.0, 0.4325], ["Si", 0.8333, 0.3333, 0.4325], ["Si", 0.0, 0.6667, 0.4325], ["Si", 0.0, 0.1667, 0.4325], ["C", 0.1667, 0.6667, 0.4203], ["C", 0.3333, 0.0, 0.4203], ["C", 0.1667, 0.1667, 0.4203], ["C", 0.3333, 0.5, 0.4203], ["C", 0.5, 0.8333, 0.4203], ["C", 0.5, 0.3333, 0.4203], ["C", 0.6667, 0.6667, 0.4203], ["C", 0.8333, 0.0, 0.4203], ["C", 0.6667, 0.1667, 0.4203], ["C", 0.8333, 0.5, 0.4203], ["C", 0.0, 0.8333, 0.4203], ["C", 0.0, 0.3333, 0.4203], ["Si", 0.1667, 0.6667, 0.3838], ["Si", 0.3333, 0.0, 0.3838], ["Si", 0.1667, 0.1667, 0.3838], ["Si", 0.3333, 0.5, 0.3838], ["Si", 0.5, 0.8333, 0.3838], ["Si", 0.5, 0.3333, 0.3838], ["Si", 0.6667, 0.6667, 0.3838], ["Si", 0.8333, 0.0, 0.3838], ["Si", 0.6667, 0.1667, 0.3838], ["Si", 0.8333, 0.5, 0.3838], ["Si", 0.0, 0.8333, 0.3838], ["Si", 0.0, 0.3333, 0.3838], ["C", 1.0, 0.5, 0.3718], ["C", 0.1667, 0.8333, 0.3718], ["C", 0.0, 0.0, 0.3718], ["C", 0.1667, 0.3333, 0.3718], ["C", 0.3333, 0.6667, 0.3718], ["C", 0.3333, 0.1667, 0.3718], ["C", 0.5, 0.5, 0.3718], ["C", 0.6667, 0.8333, 0.3718], ["C", 0.5, 1.0, 0.3718], ["C", 0.6667, 0.3333, 0.3718], ["C", 0.8333, 0.6667, 0.3718], ["C", 0.8333, 0.1667, 0.3718], ["Si", 1.0, 0.5, 0.3352], ["Si", 0.1667, 0.8333, 0.3352], ["Si", 0.0, 0.0, 0.3352], ["Si", 0.1667, 0.3333, 0.3352], ["Si", 0.3333, 0.6667, 0.3352], ["Si", 0.3333, 0.1667, 0.3352], ["Si", 0.5, 0.5, 0.3352], ["Si", 0.6667, 0.8333, 0.3352], ["Si", 0.5, 1.0, 0.3352], ["Si", 0.6667, 0.3333, 0.3352], ["Si", 0.8333, 0.6667, 0.3352], ["Si", 0.8333, 0.1667, 0.3352], ["C", 0.1667, 0.6667, 0.323], ["C", 0.3333, 0.0, 0.323], ["C", 0.1667, 0.1667, 0.323], ["C", 0.3333, 0.5, 0.323], ["C", 0.5, 0.8333, 0.323], ["C", 0.5, 0.3333, 0.323], ["C", 0.6667, 0.6667, 0.323], ["C", 0.8333, 0.0, 0.323], ["C", 0.6667, 0.1667, 0.323], ["C", 0.8333, 0.5, 0.323], ["C", 0.0, 0.8333, 0.323], ["C", 0.0, 0.3333, 0.323], ["H", 0.1667, 0.6667, 0.3023], ["H", 0.3333, 0.0, 0.3023], ["H", 0.1667, 0.1667, 0.3023], ["H", 0.3333, 0.5, 0.3023], ["H", 0.5, 0.8333, 0.3023], ["H", 0.5, 0.3333, 0.3023], ["H", 0.6667, 0.6667, 0.3023], ["H", 0.8333, 0.0, 0.3023], ["H", 0.6667, 0.1667, 0.3023], ["H", 0.8333, 0.5, 0.3023], ["H", 0.0, 0.8333, 0.3023], ["H", 0.0, 0.3333, 0.3023], ["Si", 0.9933, 0.4929, 0.9988], ["Si", 0.1604, 0.8214, 0.9991], ["Si", 0.0043, 0.9977, 0.9992], ["Si", 0.1614, 0.3309, 0.998], ["Si", 0.3383, 0.6669, 0.9979], ["Si", 0.3347, 0.1741, 0.9996], ["Si", 0.5029, 0.5023, 0.9987], ["Si", 0.6766, 0.8365, 0.9986], ["Si", 0.5007, 0.0066, 0.9974], ["Si", 0.6639, 0.3415, 0.9992], ["Si", 0.8352, 0.6669, 0.0113], ["Si", 0.8316, 0.1636, 0.9988], ["C", 0.1663, 0.6601, 0.0113], ["C", 0.3294, 0.998, 0.0103], ["C", 0.1654, 0.1671, 0.0119], ["C", 0.3337, 0.4989, 0.0109], ["C", 0.5053, 0.8377, 0.0101], ["C", 0.5002, 0.3372, 0.0128], ["C", 0.6676, 0.6678, 0.013], ["C", 0.8376, 0.0004, 0.0119], ["C", 0.6664, 0.1714, 0.0109], ["C", 0.8335, 0.4991, 0.0135], ["C", 0.0029, 0.8334, 0.0136], ["C", 0.9968, 0.3306, 0.0118], ["Si", 0.1674, 0.6651, 0.0479], ["Si", 0.3331, 0.9995, 0.0476], ["Si", 0.1663, 0.1675, 0.0482], ["Si", 0.3327, 0.4991, 0.0477], ["Si", 0.5011, 0.8349, 0.0474], ["Si", 0.4994, 0.3335, 0.0486], ["Si", 0.6649, 0.6668, 0.0497], ["Si", 0.8342, 0.0009, 0.0482], ["Si", 0.666, 0.167, 0.0478], ["Si", 0.8334, 0.4981, 0.0499], ["Si", 0.0023, 0.8352, 0.05], ["Si", 0.0, 0.3328, 0.0481], ["C", 0.1667, 0.5, 0.0608], ["C", 0.3333, 0.8333, 0.0608], ["C", 0.1667, 1.0, 0.0608], ["C", 0.3333, 0.3333, 0.0608], ["C", 0.5, 0.6667, 0.0608], ["C", 0.5, 0.1667, 0.0608], ["C", 0.6667, 0.5, 0.0608], ["C", 0.8333, 0.8333, 0.0608], ["C", 0.6667, 1.0, 0.0608], ["C", 0.8333, 0.3333, 0.0608], ["C", 0.0, 0.6667, 0.0608], ["C", 0.0, 0.1667, 0.0608], ["Si", 0.1667, 0.5, 0.0974], ["Si", 0.3333, 0.8333, 0.0974], ["Si", 0.1667, 1.0, 0.0974], ["Si", 0.3333, 0.3333, 0.0974], ["Si", 0.5, 0.6667, 0.0974], ["Si", 0.5, 0.1667, 0.0974], ["Si", 0.6667, 0.5, 0.0974], ["Si", 0.8333, 0.8333, 0.0974], ["Si", 0.6667, 1.0, 0.0974], ["Si", 0.8333, 0.3333, 0.0974], ["Si", 0.0, 0.6667, 0.0974], ["Si", 0.0, 0.1667, 0.0974], ["C", 0.1667, 0.6667, 0.1096], ["C", 0.3333, 0.0, 0.1096], ["C", 0.1667, 0.1667, 0.1096], ["C", 0.3333, 0.5, 0.1096], ["C", 0.5, 0.8333, 0.1096], ["C", 0.5, 0.3333, 0.1096], ["C", 0.6667, 0.6667, 0.1096], ["C", 0.8333, 0.0, 0.1096], ["C", 0.6667, 0.1667, 0.1096], ["C", 0.8333, 0.5, 0.1096], ["C", 0.0, 0.8333, 0.1096], ["C", 0.0, 0.3333, 0.1096], ["Si", 0.1667, 0.6667, 0.1461], ["Si", 0.3333, 0.0, 0.1461], ["Si", 0.1667, 0.1667, 0.1461], ["Si", 0.3333, 0.5, 0.1461], ["Si", 0.5, 0.8333, 0.1461], ["Si", 0.5, 0.3333, 0.1461], ["Si", 0.6667, 0.6667, 0.1461], ["Si", 0.8333, 0.0, 0.1461], ["Si", 0.6667, 0.1667, 0.1461], ["Si", 0.8333, 0.5, 0.1461], ["Si", 0.0, 0.8333, 0.1461], ["Si", 0.0, 0.3333, 0.1461], ["C", 1.0, 0.5, 0.1581], ["C", 0.1667, 0.8333, 0.1581], ["C", 0.0, 0.0, 0.1581], ["C", 0.1667, 0.3333, 0.1581], ["C", 0.3333, 0.6667, 0.1581], ["C", 0.3333, 0.1667, 0.1581], ["C", 0.5, 0.5, 0.1581], ["C", 0.6667, 0.8333, 0.1581], ["C", 0.5, 1.0, 0.1581], ["C", 0.6667, 0.3333, 0.1581], ["C", 0.8333, 0.6667, 0.1581], ["C", 0.8333, 0.1667, 0.1581], ["Si", 1.0, 0.5, 0.1947], ["Si", 0.1667, 0.8333, 0.1947], ["Si", 0.0, 0.0, 0.1947], ["Si", 0.1667, 0.3333, 0.1947], ["Si", 0.3333, 0.6667, 0.1947], ["Si", 0.3333, 0.1667, 0.1947], ["Si", 0.5, 0.5, 0.1947], ["Si", 0.6667, 0.8333, 0.1947], ["Si", 0.5, 1.0, 0.1947], ["Si", 0.6667, 0.3333, 0.1947], ["Si", 0.8333, 0.6667, 0.1947], ["Si", 0.8333, 0.1667, 0.1947], ["C", 0.1667, 0.6667, 0.2069], ["C", 0.3333, 0.0, 0.2069], ["C", 0.1667, 0.1667, 0.2069], ["C", 0.3333, 0.5, 0.2069], ["C", 0.5, 0.8333, 0.2069], ["C", 0.5, 0.3333, 0.2069], ["C", 0.6667, 0.6667, 0.2069], ["C", 0.8333, 0.0, 0.2069], ["C", 0.6667, 0.1667, 0.2069], ["C", 0.8333, 0.5, 0.2069], ["C", 0.0, 0.8333, 0.2069], ["C", 0.0, 0.3333, 0.2069], ["H", 0.1667, 0.6667, 0.2276], ["H", 0.3333, 0.0, 0.2276], ["H", 0.1667, 0.1667, 0.2276], ["H", 0.3333, 0.5, 0.2276], ["H", 0.5, 0.8333, 0.2276], ["H", 0.5, 0.3333, 0.2276], ["H", 0.6667, 0.6667, 0.2276], ["H", 0.8333, 0.0, 0.2276], ["H", 0.6667, 0.1667, 0.2276], ["H", 0.8333, 0.5, 0.2276], ["H", 0.0, 0.8333, 0.2276], ["H", 0.0, 0.3333, 0.2276], ["Sr", 0.7895, 0.6577, 0.9523], ["Sr", 0.5818, 0.3179, 0.7964], ["O", 0.6579, 0.5866, 0.8075], ["Sr", 0.1456, 0.6073, 0.9408], ["O", 0.1308, 0.4592, 0.7331], ["O", 0.5284, 0.5269, 0.9679], ["O", 0.8218, 0.1472, 0.9676], ["Sr", 0.7113, 0.5252, 0.5893], ["O", 0.515, 0.3613, 0.7543], ["O", 0.6928, 0.6142, 0.6346], ["Sr", 0.5107, 0.7847, 0.5907], ["O", 0.1083, 0.89, 0.7994], ["O", 0.9599, 0.9232, 0.6751], ["O", 0.3484, 0.6718, 0.9665], ["O", 0.129, 0.7912, 0.9685], ["O", 0.6556, 0.3254, 0.5624], ["O", 0.5146, 0.5182, 0.5631], ["Sr", 0.2862, 0.6761, 0.8782], ["O", 0.2668, 0.8265, 0.9094], ["Sr", 0.3397, 0.677, 0.7131], ["Sr", 0.1238, 0.6688, 0.5909], ["Sr", 0.3464, 0.0324, 0.5926], ["O", 0.1623, 0.3197, 0.5601], ["O", 0.5423, 0.7992, 0.6802], ["O", 0.7412, 0.9441, 0.9071], ["Sr", 0.0604, 0.4339, 0.652], ["O", 0.6707, 0.248, 0.8907], ["Sr", 0.1495, 0.2936, 0.882], ["Sr", 0.8347, 0.0145, 0.647], ["O", 0.0751, 0.646, 0.8508], ["Sr", 0.3303, 0.8307, 0.6504], ["Sr", 0.6535, 0.7093, 0.8848], ["O", 0.8465, 0.1588, 0.562], ["Sr", 0.4628, 0.5767, 0.653], ["Sr", 0.3196, 0.4222, 0.7638], ["Sr", 0.4472, 0.5562, 0.8273], ["Sr", 0.046, 0.4383, 0.8215], ["O", 0.8797, 0.6806, 0.7247], ["O", 0.2805, 0.6144, 0.7956], ["O", 0.5797, 0.9936, 0.6269], ["O", 0.2965, 0.3598, 0.6775], ["O", 0.1477, 0.3244, 0.9667], ["Sr", 0.1324, 0.8889, 0.7078], ["Sr", 0.9493, 0.7247, 0.6498], ["Sr", 0.9546, 0.0877, 0.9385], ["O", 0.8879, 0.2092, 0.6767], ["Sr", 0.6862, 0.1736, 0.5916], ["O", 0.9862, 0.4867, 0.5616], ["O", 0.4162, 0.4626, 0.8768], ["Sr", 0.7422, 0.7927, 0.705], ["Sr", 0.4382, 0.2761, 0.7085], ["O", 0.204, 0.1382, 0.9109], ["Sr", 0.0858, 0.2409, 0.7066], ["O", 0.5018, 0.0224, 0.9656], ["O", 0.3549, 0.0318, 0.6793], ["O", 0.4693, 0.0454, 0.7943], ["Sr", 0.908, 0.6804, 0.8189], ["Sr", 0.8924, 0.4837, 0.8846], ["Sr", 0.9714, 0.9571, 0.5785], ["O", 0.0955, 0.6424, 0.6773], ["Sr", 0.5448, 0.8619, 0.9412], ["O", 0.4348, 0.2522, 0.6198], ["Sr", 0.2216, 0.1192, 0.6494], ["O", 0.863, 0.6998, 0.5616], ["O", 0.6685, 0.3331, 0.6886], ["O", 0.6712, 0.379, 0.9689], ["O", 0.3452, 0.1994, 0.9689], ["Sr", 0.4343, 0.2331, 0.8806], ["Sr", 0.7001, 0.6085, 0.76], ["Sr", 0.3343, 0.3557, 0.5912], ["O", 0.9828, 0.2139, 0.8463], ["O", 0.5252, 0.8007, 0.8567], ["O", 0.3114, 0.1695, 0.5617], ["Sr", 0.1255, 0.1077, 0.823], ["O", 0.0131, 0.9725, 0.9687], ["O", 0.8893, 0.4839, 0.7949], ["O", 0.5437, 0.6974, 0.7423], ["O", 0.2524, 0.046, 0.8544], ["O", 0.1586, 0.8666, 0.6231], ["O", 0.8821, 0.4325, 0.6202], ["O", 0.1978, 0.1244, 0.7293], ["Sr", 0.7291, 0.256, 0.941], ["O", 0.0295, 0.1314, 0.6156], ["O", 0.2904, 0.8305, 0.7428], ["O", 0.2872, 0.5938, 0.6241], ["Sr", 0.2696, 0.996, 0.9442], ["O", 0.706, 0.8505, 0.5625], ["Sr", 0.0999, 0.8829, 0.8883], ["Sr", 0.6523, 0.3712, 0.6444], ["Sr", 0.2969, 0.8899, 0.8264], ["Sr", 0.0972, 0.6177, 0.7649], ["O", 0.5041, 0.9921, 0.5637], ["Sr", 0.2831, 0.0413, 0.7661], ["Sr", 0.8987, 0.4767, 0.7081], ["O", 0.7005, 0.828, 0.9678], ["O", 0.3155, 0.6635, 0.563], ["Sr", 0.4751, 0.8401, 0.773], ["O", 0.1628, 0.8581, 0.5621], ["O", 0.8469, 0.6661, 0.905], ["O", 0.0906, 0.4571, 0.9014], ["Sr", 0.3416, 0.3692, 0.9411], ["Sr", 0.7166, 0.0612, 0.8697], ["O", 0.3175, 0.3122, 0.8041], ["Sr", 0.0179, 0.33, 0.5909], ["Sr", 0.6121, 0.0859, 0.6799], ["O", 0.9568, 0.4748, 0.9683]]}, "structure_after_r2scan": {"lattice_angstrom": [[9.228, 5.328, 0.0], [-9.228, 5.328, 0.0], [0.0, 0.0, 51.716]], "sites_fractional": [["Si", 0.9935, 0.4969, 0.5302], ["Si", 0.1698, 0.8398, 0.5302], ["Si", 0.0026, 0.0014, 0.5192], ["Si", 0.1642, 0.3319, 0.5296], ["Si", 0.3252, 0.6624, 0.5314], ["Si", 0.3339, 0.1678, 0.5306], ["Si", 0.5034, 0.5043, 0.531], ["Si", 0.6681, 0.8319, 0.5311], ["Si", 0.4996, 0.9965, 0.5319], ["Si", 0.6627, 0.3303, 0.5313], ["Si", 0.8371, 0.6727, 0.5306], ["Si", 0.8373, 0.1682, 0.5305], ["C", 0.1626, 0.6674, 0.5184], ["C", 0.3372, 0.0028, 0.5182], ["C", 0.1692, 0.1686, 0.5166], ["C", 0.3328, 0.4997, 0.5187], ["C", 0.4987, 0.83, 0.5193], ["C", 0.4992, 0.3347, 0.5184], ["C", 0.6692, 0.669, 0.518], ["C", 0.8333, 0.9998, 0.5174], ["C", 0.6673, 0.1646, 0.5191], ["C", 0.8293, 0.5005, 0.5184], ["C", 0.0024, 0.8342, 0.5164], ["C", 0.9997, 0.3337, 0.5174], ["Si", 0.1663, 0.6668, 0.4818], ["Si", 0.3352, 0.0006, 0.4817], ["Si", 0.1685, 0.1682, 0.4799], ["Si", 0.3334, 0.5005, 0.4819], ["Si", 0.4991, 0.8319, 0.4822], ["Si", 0.5003, 0.3336, 0.4819], ["Si", 0.6662, 0.6661, 0.4817], ["Si", 0.8317, 0.9997, 0.4802], ["Si", 0.6666, 0.1666, 0.4821], ["Si", 0.8316, 0.4996, 0.4819], ["Si", 0.0003, 0.8318, 0.4799], ["Si", 0.9998, 0.3341, 0.4813], ["C", 0.1667, 0.5, 0.4691], ["C", 0.3333, 0.8333, 0.4691], ["C", 0.1667, 1.0, 0.4691], ["C", 0.3333, 0.3333, 0.4691], ["C", 0.5, 0.6667, 0.4691], ["C", 0.5, 0.1667, 0.4691], ["C", 0.6667, 0.5, 0.4691], ["C", 0.8333, 0.8333, 0.4691], ["C", 0.6667, 1.0, 0.4691], ["C", 0.8333, 0.3333, 0.4691], ["C", 0.0, 0.6667, 0.4691], ["C", 0.0, 0.1667, 0.4691], ["Si", 0.1667, 0.5, 0.4325], ["Si", 0.3333, 0.8333, 0.4325], ["Si", 0.1667, 1.0, 0.4325], ["Si", 0.3333, 0.3333, 0.4325], ["Si", 0.5, 0.6667, 0.4325], ["Si", 0.5, 0.1667, 0.4325], ["Si", 0.6667, 0.5, 0.4325], ["Si", 0.8333, 0.8333, 0.4325], ["Si", 0.6667, 1.0, 0.4325], ["Si", 0.8333, 0.3333, 0.4325], ["Si", 0.0, 0.6667, 0.4325], ["Si", 0.0, 0.1667, 0.4325], ["C", 0.1667, 0.6667, 0.4203], ["C", 0.3333, 0.0, 0.4203], ["C", 0.1667, 0.1667, 0.4203], ["C", 0.3333, 0.5, 0.4203], ["C", 0.5, 0.8333, 0.4203], ["C", 0.5, 0.3333, 0.4203], ["C", 0.6667, 0.6667, 0.4203], ["C", 0.8333, 0.0, 0.4203], ["C", 0.6667, 0.1667, 0.4203], ["C", 0.8333, 0.5, 0.4203], ["C", 0.0, 0.8333, 0.4203], ["C", 0.0, 0.3333, 0.4203], ["Si", 0.1667, 0.6667, 0.3838], ["Si", 0.3333, 0.0, 0.3838], ["Si", 0.1667, 0.1667, 0.3838], ["Si", 0.3333, 0.5, 0.3838], ["Si", 0.5, 0.8333, 0.3838], ["Si", 0.5, 0.3333, 0.3838], ["Si", 0.6667, 0.6667, 0.3838], ["Si", 0.8333, 0.0, 0.3838], ["Si", 0.6667, 0.1667, 0.3838], ["Si", 0.8333, 0.5, 0.3838], ["Si", 0.0, 0.8333, 0.3838], ["Si", 0.0, 0.3333, 0.3838], ["C", 1.0, 0.5, 0.3718], ["C", 0.1667, 0.8333, 0.3718], ["C", 0.0, 0.0, 0.3718], ["C", 0.1667, 0.3333, 0.3718], ["C", 0.3333, 0.6667, 0.3718], ["C", 0.3333, 0.1667, 0.3718], ["C", 0.5, 0.5, 0.3718], ["C", 0.6667, 0.8333, 0.3718], ["C", 0.5, 1.0, 0.3718], ["C", 0.6667, 0.3333, 0.3718], ["C", 0.8333, 0.6667, 0.3718], ["C", 0.8333, 0.1667, 0.3718], ["Si", 1.0, 0.5, 0.3352], ["Si", 0.1667, 0.8333, 0.3352], ["Si", 0.0, 0.0, 0.3352], ["Si", 0.1667, 0.3333, 0.3352], ["Si", 0.3333, 0.6667, 0.3352], ["Si", 0.3333, 0.1667, 0.3352], ["Si", 0.5, 0.5, 0.3352], ["Si", 0.6667, 0.8333, 0.3352], ["Si", 0.5, 1.0, 0.3352], ["Si", 0.6667, 0.3333, 0.3352], ["Si", 0.8333, 0.6667, 0.3352], ["Si", 0.8333, 0.1667, 0.3352], ["C", 0.1667, 0.6667, 0.323], ["C", 0.3333, 0.0, 0.323], ["C", 0.1667, 0.1667, 0.323], ["C", 0.3333, 0.5, 0.323], ["C", 0.5, 0.8333, 0.323], ["C", 0.5, 0.3333, 0.323], ["C", 0.6667, 0.6667, 0.323], ["C", 0.8333, 0.0, 0.323], ["C", 0.6667, 0.1667, 0.323], ["C", 0.8333, 0.5, 0.323], ["C", 0.0, 0.8333, 0.323], ["C", 0.0, 0.3333, 0.323], ["H", 0.1667, 0.6667, 0.3023], ["H", 0.3333, 0.0, 0.3023], ["H", 0.1667, 0.1667, 0.3023], ["H", 0.3333, 0.5, 0.3023], ["H", 0.5, 0.8333, 0.3023], ["H", 0.5, 0.3333, 0.3023], ["H", 0.6667, 0.6667, 0.3023], ["H", 0.8333, 0.0, 0.3023], ["H", 0.6667, 0.1667, 0.3023], ["H", 0.8333, 0.5, 0.3023], ["H", 0.0, 0.8333, 0.3023], ["H", 0.0, 0.3333, 0.3023], ["Si", 0.9912, 0.4921, 0.9993], ["Si", 0.1585, 0.8195, 0.9994], ["Si", 0.005, 0.9974, 0.9997], ["Si", 0.1591, 0.3291, 0.9985], ["Si", 0.3345, 0.6636, 0.9982], ["Si", 0.3338, 0.1722, 0.9997], ["Si", 0.4999, 0.5004, 0.9989], ["Si", 0.6774, 0.8353, 0.9989], ["Si", 0.498, 0.0036, 0.9977], ["Si", 0.6623, 0.34, 0.9996], ["Si", 0.8344, 0.6665, 0.0109], ["Si", 0.8301, 0.1631, 0.999], ["C", 0.165, 0.6589, 0.0116], ["C", 0.328, 0.9965, 0.0103], ["C", 0.1657, 0.1667, 0.0121], ["C", 0.3315, 0.4973, 0.0109], ["C", 0.5039, 0.8353, 0.0097], ["C", 0.4985, 0.3356, 0.0128], ["C", 0.6659, 0.6659, 0.0129], ["C", 0.8376, 0.0005, 0.0119], ["C", 0.6644, 0.1694, 0.0108], ["C", 0.8315, 0.4985, 0.0136], ["C", 0.0018, 0.8322, 0.0137], ["C", 0.9951, 0.3296, 0.0118], ["Si", 0.1671, 0.6647, 0.0481], ["Si", 0.3327, 0.9991, 0.0477], ["Si", 0.1663, 0.1674, 0.0482], ["Si", 0.3322, 0.4985, 0.0478], ["Si", 0.501, 0.8345, 0.0474], ["Si", 0.4989, 0.3332, 0.0486], ["Si", 0.6649, 0.6663, 0.0498], ["Si", 0.8343, 0.001, 0.0482], ["Si", 0.6656, 0.1668, 0.0478], ["Si", 0.8331, 0.4983, 0.0501], ["Si", 0.0018, 0.8347, 0.0501], ["Si", 0.9997, 0.3326, 0.0482], ["C", 0.1667, 0.5, 0.0608], ["C", 0.3333, 0.8333, 0.0608], ["C", 0.1667, 1.0, 0.0608], ["C", 0.3333, 0.3333, 0.0608], ["C", 0.5, 0.6667, 0.0608], ["C", 0.5, 0.1667, 0.0608], ["C", 0.6667, 0.5, 0.0608], ["C", 0.8333, 0.8333, 0.0608], ["C", 0.6667, 1.0, 0.0608], ["C", 0.8333, 0.3333, 0.0608], ["C", 0.0, 0.6667, 0.0608], ["C", 0.0, 0.1667, 0.0608], ["Si", 0.1667, 0.5, 0.0974], ["Si", 0.3333, 0.8333, 0.0974], ["Si", 0.1667, 1.0, 0.0974], ["Si", 0.3333, 0.3333, 0.0974], ["Si", 0.5, 0.6667, 0.0974], ["Si", 0.5, 0.1667, 0.0974], ["Si", 0.6667, 0.5, 0.0974], ["Si", 0.8333, 0.8333, 0.0974], ["Si", 0.6667, 1.0, 0.0974], ["Si", 0.8333, 0.3333, 0.0974], ["Si", 0.0, 0.6667, 0.0974], ["Si", 0.0, 0.1667, 0.0974], ["C", 0.1667, 0.6667, 0.1096], ["C", 0.3333, 0.0, 0.1096], ["C", 0.1667, 0.1667, 0.1096], ["C", 0.3333, 0.5, 0.1096], ["C", 0.5, 0.8333, 0.1096], ["C", 0.5, 0.3333, 0.1096], ["C", 0.6667, 0.6667, 0.1096], ["C", 0.8333, 0.0, 0.1096], ["C", 0.6667, 0.1667, 0.1096], ["C", 0.8333, 0.5, 0.1096], ["C", 0.0, 0.8333, 0.1096], ["C", 0.0, 0.3333, 0.1096], ["Si", 0.1667, 0.6667, 0.1461], ["Si", 0.3333, 0.0, 0.1461], ["Si", 0.1667, 0.1667, 0.1461], ["Si", 0.3333, 0.5, 0.1461], ["Si", 0.5, 0.8333, 0.1461], ["Si", 0.5, 0.3333, 0.1461], ["Si", 0.6667, 0.6667, 0.1461], ["Si", 0.8333, 0.0, 0.1461], ["Si", 0.6667, 0.1667, 0.1461], ["Si", 0.8333, 0.5, 0.1461], ["Si", 0.0, 0.8333, 0.1461], ["Si", 0.0, 0.3333, 0.1461], ["C", 1.0, 0.5, 0.1581], ["C", 0.1667, 0.8333, 0.1581], ["C", 0.0, 0.0, 0.1581], ["C", 0.1667, 0.3333, 0.1581], ["C", 0.3333, 0.6667, 0.1581], ["C", 0.3333, 0.1667, 0.1581], ["C", 0.5, 0.5, 0.1581], ["C", 0.6667, 0.8333, 0.1581], ["C", 0.5, 1.0, 0.1581], ["C", 0.6667, 0.3333, 0.1581], ["C", 0.8333, 0.6667, 0.1581], ["C", 0.8333, 0.1667, 0.1581], ["Si", 1.0, 0.5, 0.1947], ["Si", 0.1667, 0.8333, 0.1947], ["Si", 0.0, 0.0, 0.1947], ["Si", 0.1667, 0.3333, 0.1947], ["Si", 0.3333, 0.6667, 0.1947], ["Si", 0.3333, 0.1667, 0.1947], ["Si", 0.5, 0.5, 0.1947], ["Si", 0.6667, 0.8333, 0.1947], ["Si", 0.5, 1.0, 0.1947], ["Si", 0.6667, 0.3333, 0.1947], ["Si", 0.8333, 0.6667, 0.1947], ["Si", 0.8333, 0.1667, 0.1947], ["C", 0.1667, 0.6667, 0.2069], ["C", 0.3333, 0.0, 0.2069], ["C", 0.1667, 0.1667, 0.2069], ["C", 0.3333, 0.5, 0.2069], ["C", 0.5, 0.8333, 0.2069], ["C", 0.5, 0.3333, 0.2069], ["C", 0.6667, 0.6667, 0.2069], ["C", 0.8333, 0.0, 0.2069], ["C", 0.6667, 0.1667, 0.2069], ["C", 0.8333, 0.5, 0.2069], ["C", 0.0, 0.8333, 0.2069], ["C", 0.0, 0.3333, 0.2069], ["H", 0.1667, 0.6667, 0.2276], ["H", 0.3333, 0.0, 0.2276], ["H", 0.1667, 0.1667, 0.2276], ["H", 0.3333, 0.5, 0.2276], ["H", 0.5, 0.8333, 0.2276], ["H", 0.5, 0.3333, 0.2276], ["H", 0.6667, 0.6667, 0.2276], ["H", 0.8333, 0.0, 0.2276], ["H", 0.6667, 0.1667, 0.2276], ["H", 0.8333, 0.5, 0.2276], ["H", 0.0, 0.8333, 0.2276], ["H", 0.0, 0.3333, 0.2276], ["Sr", 0.7781, 0.6366, 0.9535], ["Sr", 0.503, 0.2718, 0.7956], ["O", 0.6079, 0.545, 0.8055], ["Sr", 0.1362, 0.5991, 0.9413], ["O", 0.0765, 0.4126, 0.7332], ["O", 0.5215, 0.5238, 0.9678], ["O", 0.8164, 0.1457, 0.9677], ["Sr", 0.7138, 0.5221, 0.5881], ["O", 0.4495, 0.3193, 0.7531], ["O", 0.6431, 0.571, 0.6336], ["Sr", 0.4961, 0.7739, 0.5899], ["O", 0.0462, 0.8571, 0.8002], ["O", 0.9001, 0.8713, 0.6731], ["O", 0.3396, 0.6637, 0.9666], ["O", 0.1266, 0.7861, 0.9688], ["O", 0.6512, 0.3189, 0.5627], ["O", 0.5173, 0.5192, 0.5625], ["Sr", 0.2557, 0.6641, 0.8777], ["O", 0.2353, 0.814, 0.9082], ["Sr", 0.2814, 0.6283, 0.7113], ["Sr", 0.1081, 0.6692, 0.5884], ["Sr", 0.3319, 0.0216, 0.5928], ["O", 0.1533, 0.3069, 0.5605], ["O", 0.4833, 0.7492, 0.6781], ["O", 0.72, 0.9216, 0.9068], ["Sr", 0.0114, 0.3882, 0.6516], ["O", 0.6429, 0.2255, 0.8906], ["Sr", 0.1248, 0.2754, 0.8825], ["Sr", 0.7798, 0.9788, 0.6469], ["O", 0.0374, 0.6134, 0.8494], ["Sr", 0.2859, 0.7909, 0.6498], ["Sr", 0.6199, 0.6806, 0.8864], ["O", 0.8498, 0.1553, 0.5618], ["Sr", 0.4059, 0.5233, 0.6514], ["Sr", 0.2711, 0.3984, 0.764], ["Sr", 0.411, 0.5324, 0.8279], ["Sr", 0.0099, 0.4085, 0.8215], ["O", 0.8231, 0.6298, 0.7233], ["O", 0.2329, 0.5805, 0.7942], ["O", 0.5429, 0.9767, 0.6268], ["O", 0.2355, 0.32, 0.6785], ["O", 0.1427, 0.32, 0.9671], ["Sr", 0.0755, 0.8366, 0.7057], ["Sr", 0.906, 0.6816, 0.6469], ["Sr", 0.9379, 0.071, 0.9401], ["O", 0.8316, 0.172, 0.6781], ["Sr", 0.6847, 0.1612, 0.5905], ["O", 0.9753, 0.4802, 0.5612], ["O", 0.3908, 0.4354, 0.8755], ["Sr", 0.6855, 0.7335, 0.7008], ["Sr", 0.3745, 0.227, 0.7077], ["O", 0.1823, 0.1226, 0.9109], ["Sr", 0.027, 0.195, 0.7073], ["O", 0.4961, 0.015, 0.9656], ["O", 0.3012, 0.9865, 0.6791], ["O", 0.4009, 0.0024, 0.7924], ["Sr", 0.8551, 0.6362, 0.8182], ["Sr", 0.8682, 0.4625, 0.8855], ["Sr", 0.9429, 0.9807, 0.5765], ["O", 0.0469, 0.6, 0.6766], ["Sr", 0.5391, 0.8471, 0.9433], ["O", 0.3759, 0.2219, 0.6223], ["Sr", 0.1662, 0.0768, 0.6487], ["O", 0.8635, 0.705, 0.5615], ["O", 0.6087, 0.2924, 0.6875], ["O", 0.6671, 0.3758, 0.969], ["O", 0.3448, 0.1944, 0.9688], ["Sr", 0.4017, 0.2039, 0.8804], ["Sr", 0.6428, 0.5652, 0.7582], ["Sr", 0.3375, 0.3554, 0.5893], ["O", 0.9468, 0.1857, 0.8477], ["O", 0.4981, 0.7695, 0.857], ["O", 0.3166, 0.1697, 0.5616], ["Sr", 0.0784, 0.0788, 0.8236], ["O", 0.0198, 0.9746, 0.9691], ["O", 0.8501, 0.4465, 0.795], ["O", 0.4824, 0.6516, 0.7414], ["O", 0.2101, 0.0191, 0.8541], ["O", 0.1255, 0.8427, 0.6232], ["O", 0.8441, 0.4098, 0.6202], ["O", 0.1321, 0.0654, 0.727], ["Sr", 0.6991, 0.2317, 0.942], ["O", 0.9685, 0.1139, 0.6168], ["O", 0.2275, 0.7832, 0.7415], ["O", 0.2365, 0.5489, 0.6229], ["Sr", 0.2592, 0.9878, 0.9447], ["O", 0.6914, 0.8476, 0.5624], ["Sr", 0.0642, 0.8695, 0.8902], ["Sr", 0.6042, 0.3297, 0.6427], ["Sr", 0.2363, 0.8545, 0.8256], ["Sr", 0.0381, 0.5679, 0.763], ["O", 0.4959, 0.9861, 0.5637], ["Sr", 0.2101, 0.9875, 0.7644], ["Sr", 0.8425, 0.4276, 0.7061], ["O", 0.7061, 0.827, 0.968], ["O", 0.3044, 0.6532, 0.5628], ["Sr", 0.4152, 0.8014, 0.7712], ["O", 0.1647, 0.8582, 0.5611], ["O", 0.8202, 0.6464, 0.9041], ["O", 0.0755, 0.4482, 0.9008], ["Sr", 0.3318, 0.3589, 0.942], ["Sr", 0.6882, 0.0353, 0.8699], ["O", 0.2697, 0.286, 0.8049], ["Sr", 0.0227, 0.3427, 0.5914], ["Sr", 0.5574, 0.0475, 0.6794], ["O", 0.9519, 0.4748, 0.9689]]}, "definitions": "The barrier for holes is the channel's valence edge less the insulator's, and that for electrons is the insulator's conduction edge less the channel's. By our own rule, the glass's valence edge passes over one filled level for every 20 anions, which in oxides usually puts it 0.2 to 0.7 eV under the highest, and with nitrogen can put it further. Its conduction edge passes over up to as many empty levels that are spread over fewer than ten atoms.", "notes_on_the_results": {"known_limit": "Against 12 measured cases on GaN and SiC, ten of this method's conduction edges were within about 0.8 eV, as often high as low. MgO's was about 3 eV too low, and that of an oxide of Al and Ti 1.5 eV too high. So a change in the barrier for electrons between insulators was no better than predicting none. "}, "run_times": ["r²SCAN and HSE06 on the channel's crystal (8 atoms): 8 s on 16 vCPUs (Intel Xeon).", "melt, quench and vibrations of the glass with PET-MAD, 6 runs (100 atoms): 852 to 1,405 s each on 4 vCPUs (AMD EPYC, Intel Xeon).", "r²SCAN relaxation of the glass in the DFT code, 6 runs (100 atoms): 129 to 1,080 s each on 16 vCPUs (AMD EPYC, Intel Xeon).", "levels of the glass in the DFT code, once with HSE06 and twice with dielectric-dependent PBE0, 6 runs (100 atoms): 289 to 394 s each on 16 vCPUs (AMD EPYC, Intel Xeon).", "melt and quench of the insulator on the channel with PET-MAD, 10 runs (274 atoms): 671 to 1,560 s each on 16 vCPUs (AMD EPYC, Intel Xeon).", "r²SCAN relaxation of the stack in the DFT code, 10 runs (370 atoms): 240 to 787 s each on 16 vCPUs (AMD EPYC, Intel Xeon)."]}